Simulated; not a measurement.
{"formula": "Sr2PbF8", "space_group": "Cm", "property": "refractive index and optical absorption", "method": {"name": "r²SCAN by independent particles, moved to HSE06's gap, without excitons, local fields, phonons or spin–orbit coupling", "program": "dft", "known_error": "In our tests on 54 crystals with direct gaps over 1.2 eV, it missed the refractive index measured below the gap by 3% on average, while Abbe numbers were about a quarter too high, and absorption near the edge was often only half the measured."}, "notes": ["If p, d or f levels of Pb form a band edge, spin–orbit coupling mixes them, which can shrink the spread between polarisations.", "The onsets rest on HSE06's gap, which is too narrow in such halides, and leave out excitons, which lower a real edge and so take back part of that error. In our tests on five, that gap lay from 1.5 eV under the measured edge of absorption to 0.3 above it.", "The remaining notes are on the crystal's structure and ground state.", "The gap of a halide in r²SCAN is typically 25 to 35% too narrow, by our tests."], "values": {"refractive_index_at_long_wavelengths": 1.61, "electronic_permittivity": 2.58, "refractive_index_at_589_nm": 1.63, "refractive_index_at_589_nm_by_polarisation": {"at 14° from c": 1.6, "at 22° from a": 1.63, "along b": 1.65}, "birefringence_at_long_wavelengths": 0.043, "birefringence_at_589_nm": 0.052, "abbe_number": 38, "onset_of_direct_absorption_at_1_per_μm_eV": 4.46, "onset_above_band_gap_eV": 0.11, "onset_of_direct_absorption_at_10_per_μm_eV": 4.76, "direct_absorption_at_589_nm_per_μm": 0, "efficiency_of_an_ideal_solar_cell_0.5_μm_thick_by_direct_absorption_percent": 0.0}, "structure": {"cell": {"a": 6.459, "b": 14.008, "c": 4.12, "beta": 126.39}, "sites": [["Sr", "4b", 0, 0.1742, 0], ["Pb", "2a", 0.4904, 0, 0.0639], ["F", "2a", 0.1755, 0, 0.1125], ["F", "2a", 0.6464, 0, 0.6988], ["F", "4b", 0.0066, 0.2773, 0.497], ["F", "4b", 0.2782, 0.396, 0.3069], ["F", "4b", 0.2788, 0.1202, 0.7493]], "relaxed_in": "r²SCAN", "starting_structure": "a calculated one from the Alexandria database"}, "ground_state": {"method": "r²SCAN", "program": "dft", "energy_above_hull_meV_per_atom": 33, "magnetic_order": "none"}, "notes_on_the_results": {"notes": ["Every transition is moved up by 1.32 eV, which makes the least direct gap 4.44 eV, as in HSE06. The band gap in HSE06 is 4.35 eV, and without phonons nothing is absorbed between the two.", "The transition across r²SCAN's least direct gap, at Γ, is allowed: its Kane energy 2|p|²/m is 1.30 eV, as a mean over polarisations. That is summed over the 2 transitions within about 0.03 eV of the lowest.", "Some polarisation reaches 1 per μm at 4.45 eV, and at 4.67 eV all of them do, a spread of 0.22 eV. The first polarisation lies at 7° from a and the last nearly perpendicular to the ab plane, 89° apart.", "Up to 11 eV, the mean ε₂, smoothed by 0.1 eV, has peaks of 1.0 at 5.0 eV, 1.1 at 6.4 eV and 2.2 at 8.9 eV.", "The remaining notes are on the crystal's structure and ground state.", "The crystal's relaxation began in space group P1 with 11 atoms in the primitive cell, and ended within 0.03 Å of the higher symmetry of space group Cm."]}, "run_times": {"this_property": ["HSE06 single point with band energies (11 atoms, 45 k-points, bands at 9 k-points): 15 s on 16 vCPUs (Intel Xeon).", "r²SCAN single point with independent-particle optics (11 atoms, 140 k-points, 88 bands, k·p interpolation between the k-points): 89 s on 4 vCPUs (Intel Xeon).", "r²SCAN single point with independent-particle optics (11 atoms, 140 k-points, 1 k-point for the optics, 28 empty bands): 46 s on 4 vCPUs (Intel Xeon).", "Together these used 13 vCPU-minutes."]}}